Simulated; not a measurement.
{"formula": "Y3Ru", "space_group": "Pnma", "property": "surface energy and work function", "of": {"face": "(0 0 1)", "termination": "Ru, with Y at 0.64 Å beneath it as cut"}, "method": {"name": "r²SCAN on a slab", "program": "dft", "known_error": "In our r²SCAN tests, work functions were 0.2 eV too low on average and up to 0.7 (37 faces of 16 crystals), and five elements' mean surface energies within 21% of measurement; compounds' are untested."}, "notes": ["The surface stress is rough: in our test on one face of a metal, it went from 0.8 to 1.9 N/m with the mesh and the thickness.", "The cut breaks 14.8 Y–Y (3.53 to 3.58 Å) and 11.9 Y–Ru (2.70 to 3.22 Å) bonds per nm², for the two new faces together.", "The slab is bare and stoichiometric. A learned potential (PET-OMat) chose its cut and starting positions, from which r²SCAN relaxed it. A reconstruction may have been missed, and no other thickness was tried."], "values": {"surface_energy_J_per_m2": 1.27, "work_function_eV": 3.19, "tensile_surface_stress_averaged_over_directions_N_per_m": -0.4, "outer_atoms_move_out_from_slab_middle_A": {"Ru": -0.64}}, "structure": {"cell": {"a": 7.318, "b": 9.211, "c": 6.375}, "sites": [["Y", "4c", 0.0459, 0.25, 0.1329], ["Y", "8d", 0.1748, 0.0657, 0.6707], ["Ru", "4c", 0.386, 0.25, 0.9667]], "relaxed_in": "r²SCAN", "starting_structure": "a calculated one from the Materials Project", "slab": {"atoms": 32, "thickness_A": 12.7, "surface_cell": {"a": 7.32, "b": 9.21, "gamma": 90.0}}}, "ground_state": {"method": "r²SCAN", "program": "dft", "energy_above_hull_meV_per_atom": 0, "magnetic_order": "none"}, "notes_on_the_results": {"notes": ["Another cut of this face gives 1.3 J/m²."]}, "run_times": {"this_property": ["The learned potential PET-OMat, first guess at the structure, which DFT may not use (16 atoms): 7 s on 4 vCPUs (AMD EPYC).", "The learned potential PET-OMat, screening and relaxations of candidate slabs, 3 runs (at most 112 atoms): from 71 s (1 face) to 4.9 min (14 faces) on 16 vCPUs (AMD EPYC), summing to 8.0 min.", "r²SCAN relaxation in a fixed cell, 4 runs (cell with vacuum): from 39 s (32 atoms, 20 k-points, 5 steps) to 6.5 min (64 atoms, 12 k-points, 11 steps) on 16 vCPUs (AMD EPYC), summing to 8.7 min.", "r²SCAN single point, 7 runs: from 26 s (16 atoms, 528 k-points) to 2.9 min (64 atoms, 30 k-points, cell with vacuum) on 16 vCPUs (AMD EPYC), summing to 7.2 min.", "Together these used 6.4 vCPU-hours.", "These runs were for 4 cuts of its faces together."]}}